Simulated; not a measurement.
{"formula": "ZnGa2O4", "space_group": "Imma", "property": "surface energy and band edges", "of": {"face": "(0 0 1)", "termination": "half a plane of Ga2O4, with Ga at 1.11 Å beneath it as cut"}, "method": {"name": "r²SCAN on a slab, with HSE06 for the band edges that are marked so", "program": "dft", "known_error": "In our tests on ten faces, ionisation energies were on average 0.4 eV off in HSE06 and 0.8 in r²SCAN, and up to 1.1 and 1.7 too low (MgO), and seven faces' affinities 0.3 and 0.4 eV off on average, and up to 0.9 and 1.2; the surface energy is untested."}, "notes": ["The band edges are the crystal's own, and leave out the face's states in the gap.", "The cut leaves half of one plane on each side, and a face that ends in a whole plane can have very different values.", "The cut breaks 17.4 Ga–O (1.96 to 2.02 Å) and 11.6 Zn–O (2.10 Å) bonds per nm², for the two new faces together.", "The slab is bare and stoichiometric. A learned potential (PET-OMat) chose its cut and starting positions, from which r²SCAN relaxed it, with its middle held. A reconstruction may have been missed.", "The remaining notes are on the crystal's structure and ground state.", "The gap of an oxide of Zn, Cd, In or tetravalent Sn in r²SCAN is often half the real one."], "caution": "Some of these results are doubtful; see the notes after them.", "values": {"surface_energy_J_per_m2": 1.31, "ionisation_energy_eV": 8.48, "electron_affinity_eV": 6.4, "ionisation_energy_hse06_eV": 9.5, "electron_affinity_hse06_eV": 6.13, "gap_at_face_eV": 1.78, "filled_surface_states_above_valence_top_eV": 0.3, "tensile_surface_stress_averaged_over_directions_N_per_m": 0.0, "outer_atoms_move_out_from_slab_middle_A": {"O": 0.2, "Ga": -0.46}}, "structure": {"cell": {"a": 5.811, "b": 5.934, "c": 8.328}, "sites": [["Zn", "4c", 0.25, 0.25, 0.25], ["Ga", "4a", 0, 0, 0], ["Ga", "4e", 0, 0.25, 0.6347], ["O", "8h", 0, 0.005, 0.2354], ["O", "8i", 0.2352, 0.25, 0.9979]], "relaxed_in": "r²SCAN", "starting_structure": "a guess, made by putting other elements into another crystal's structure, and relaxing or resizing it with learned potentials", "slab": {"atoms": 70, "thickness_A": 20.8, "surface_cell": {"a": 5.81, "b": 5.93, "gamma": 90.0}}}, "ground_state": {"method": "r²SCAN", "program": "dft", "energy_above_hull_meV_per_atom": 57, "magnetic_order": "none"}, "notes_on_the_results": {"notes": ["Relaxing forms new Ga–O bonds of 2.07 Å in place of severed ones.", "It moves Ga atoms by up to 1.6 Å, so the values are of a face that has rearranged, and may no longer end as it was cut.", "The remaining notes are on the crystal's structure and ground state.", "The crystal lies 57 meV per atom above another structure of this formula, one from the Materials Project in space group Fd-3m."]}, "run_times": {"this_property": ["The learned potential PET-OMat, first guess at the structure, which DFT may not use (14 atoms): 7 s on 4 vCPUs (Intel Xeon).", "The learned potential PET-OMat, screening and relaxations of candidate slabs, 3 runs (at most 128 atoms): from 87 s (1 face) to 6.0 min (12 faces) on 16 vCPUs (Intel Xeon), summing to 10 min.", "r²SCAN relaxation in a fixed cell, 6 runs (cell with vacuum): from 15 s (42 atoms, 9 k-points, 4 steps) to 1.9 min (140 atoms, 6 k-points, 5 steps) on 16 vCPUs (AMD EPYC), summing to 5.1 min.", "r²SCAN single point, 5 runs: from 16 s (14 atoms, 96 k-points) to 66 s (42 atoms, 16 k-points, cell with vacuum) on 4 vCPUs (AMD EPYC), summing to 2.6 min.", "r²SCAN single point, 7 runs (cell with vacuum): from 26 s (84 atoms, 4 k-points) to 94 s (140 atoms, 9 k-points) on 16 vCPUs (AMD EPYC), summing to 6.0 min.", "r²SCAN single point with band energies, 3 runs (cell with vacuum): from 96 s (70 atoms, 16 k-points, bands at 28 k-points) to 3.9 min (140 atoms, 8 k-points, bands at 18 k-points) on 16 vCPUs (AMD EPYC), summing to 8.5 min.", "r²SCAN single point with band energies, 2 runs (14 atoms, bands at 1 k-point): 8 s (4×4×4 k-mesh) and 8 s (48 k-points) on 4 vCPUs (AMD EPYC).", "HSE06 single point (14 atoms, 4×4×4 k-mesh): 11 s on 16 vCPUs (AMD EPYC).", "HSE06 single point (42 atoms, 9 k-points, cell with vacuum): 4.0 min on 16 vCPUs (AMD EPYC).", "HSE06 single point, 2 runs (84 atoms, cell with vacuum): 25 min (6 k-points) and 27 min (4 k-points) on 32 vCPUs (AMD EPYC).", "Together these used 37 vCPU-hours.", "These runs were for 3 cuts of its faces together."]}}